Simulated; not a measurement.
{"formula": "Fe6Si5", "space_group": "C2/m", "property": "relaxed structure and formation energy", "method": {"name": "r²SCAN", "program": "dft", "known_error": "On magnetic metals in our tests, it missed measured formation enthalpies by 0.08 eV per atom and volumes by 2% on average. Its competing phases and elements may have used any of our builds. Put on one zero, their energies agreed within 0.13 meV per atom in nine of ten, but about one magnetic run in fifty ended in another state."}, "notes": ["A learned potential took the relaxation's first steps, and DFT finished it. No distortion of lower symmetry was looked for, except any that an order of spins or orbitals brings, so the crystal may be unstable against one.", "The hull is built from a list of measured and predicted phases of these elements, in the same method. Most of those were relaxed by a learned potential and then loosely by DFT, which in a few left the potential's cell as it was.", "In our tests the cohesive energies of 22 transition metals missed by 0.4 eV per atom on average, and a compound carries its elements' errors in proportion.", "The states at the Fermi level are averaged over about 0.1 eV.", "A label such as Fe1 counts that element's sites, in the structure's order.", "The formation energy is relative to ferromagnetic bcc Fe and diamond Si.", "Our list of phases has no other structure of this formula, so none was compared.", "r²SCAN puts the magnetic metals Cr, Fe and Co too low in energy beside many of their compounds, so one that has been made can seem unstable, most of all where that element is among its competing phases. In our tests, the formation energies of CoSb, Co₂P, Zr₂Co, HfCo₂, FeGe, FeSi and Cr₃Si lay about 0.1 to 0.2 eV per atom above measured ones, but those of Pt's alloys with Cr or Fe (CrPt₃, FePt, FePt₃ and Fe₃Pt) lay about as far below.", "r²SCAN can give a metal moments that are too large, or that the real one lacks, and can choose the wrong order."], "values": {"formation_energy_eV_per_atom": -0.188, "energy_above_hull_meV_per_atom": 77, "cohesive_energy_eV_per_atom": 4.85, "band_gap_eV": 0.0, "states_at_fermi_level_per_eV_per_atom": 0.47, "unenhanced_sommerfeld_coefficient_mJ_per_K2_per_mol_of_atoms": 1.11, "density_g_per_cm3": 6.16, "volume_Å3_per_atom": 11.66, "magnetic_order": "ferromagnetic", "kind_of_order_is_decided_in_this_method": true, "net_moment_μB_per_formula_unit": 10.77, "dimensions_of_bonding": 3, "is_polar": false, "nearest_neighbours_Å": {"Fe–Fe": 2.28, "Fe–Si": 2.31}, "neighbours": {"Fe1 and Fe2": "6 Si at 2.34 to 2.41 Å and 6 Fe at 2.36 to 2.79 Å", "Fe3": "7 Si at 2.31 to 2.56 Å and 4 Fe (2 at 2.73 and 2 at 2.79 Å)", "Fe4": "5 Fe (1 at 2.28, 2 at 2.55 and 2 at 2.63 Å) and 6 Si (5 at 2.34 to 2.45 and 1 at 2.82 Å)", "Fe5": "6 Si at 2.40 to 2.58 Å and 5 Fe at 2.51 to 2.63 Å", "Si1": "7 Fe at 2.31 to 2.58 Å and 1 Si at 2.51 Å", "Si2": "9 Fe at 2.40 to 2.82 Å and 5 Si at 2.85 to 3.00 Å", "Si3": "7 Fe at 2.34 to 2.49 Å and 2 Si at 2.70 and 2.85 Å", "Si4": "7 Fe at 2.36 to 2.45 Å"}, "lowest_mixture_of_other_formulas": [{"formula": "FeSi", "space_group": "P2_13", "share_of_atoms": 0.818, "formation_energy_eV_per_atom": -0.276, "structure_is_from": "the Materials Project"}, {"formula": "Fe3Si", "space_group": "Pm-3n", "share_of_atoms": 0.182, "formation_energy_eV_per_atom": -0.217, "structure_is_from": "our own calculations"}], "energy_above_that_mixture_meV_per_atom": 77}, "structure": {"cell": {"a": 9.455, "b": 7.615, "c": 7.555, "beta": 109.43}, "sites": [["Fe", "4e", 0.25, 0.25, 0], ["Fe", "4g", 0, 0.2492, 0], ["Fe", "4i", 0.0728, 0, 0.774], ["Fe", "4i", 0.3761, 0, 0.4857], ["Fe", "8j", 0.2078, 0.2552, 0.3239], ["Si", "4i", 0.1325, 0, 0.4986], ["Si", "4i", 0.1593, 0, 0.1235], ["Si", "4i", 0.3517, 0, 0.9019], ["Si", "8j", 0.0509, 0.3053, 0.7136]], "relaxed_in": "r²SCAN", "before_relaxation": {"source": "a guess, made by putting other elements into another crystal's structure, and relaxing or resizing it with learned potentials", "space_group": "C2/m", "cell": {"a": 9.491, "b": 7.588, "c": 7.529, "beta": 109.29}, "sites": [["Fe", "4e", 0.25, 0.25, 0], ["Fe", "4g", 0, 0.2502, 0], ["Fe", "4i", 0.0724, 0, 0.7741], ["Fe", "4i", 0.3758, 0, 0.4858], ["Fe", "8j", 0.2116, 0.2566, 0.3219], ["Si", "4i", 0.1338, 0, 0.4968], ["Si", "4i", 0.1575, 0, 0.1257], ["Si", "4i", 0.3506, 0, 0.8988], ["Si", "8j", 0.0473, 0.3038, 0.7105]]}}, "notes_on_the_results": {"notes": ["The Fe₃Si in the mixture lies 15 meV per atom below a measured form, which is in space group Fm-3m (COD 9015475).", "The relaxed crystal is itself among the listed phases, one built by analogy with a form of Fe₆Ge₅."]}, "run_times": {"relaxation_and_ground_state": ["The learned potential PET-OMat, first guess at the structure, which DFT may not use (22 atoms): 8 s on 4 vCPUs (AMD EPYC).", "r²SCAN single point, 2 runs (22 atoms, 45 k-points, spin-polarised): 24 to 32 s each on 4 vCPUs (AMD EPYC).", "r²SCAN single point, 37 runs: from 11 s (22 atoms, 192 k-points, light settings) to 1.7 min (22 atoms, 144 k-points, spin-polarised, light settings) on 16 vCPUs (AMD EPYC), summing to 19 min.", "r²SCAN relaxation, 5 runs (spin-polarised): from 48 s (22 atoms, 144 k-points, 8 steps) to 73 s (44 atoms, 75 k-points, 9 steps) on 16 vCPUs (AMD EPYC), summing to 5.0 min.", "r²SCAN single point, 4 runs (22 atoms, spin-polarised, light settings): from 41 s (144 k-points) to 9.0 min (192 k-points) on 16 vCPUs (AMD EPYC), summing to 21 min.", "r²SCAN single point with band energies (22 atoms, 384 k-points, bands at 268 k-points, spin-polarised): 96 s on 16 vCPUs (AMD EPYC).", "Together these used 13 vCPU-hours."]}}